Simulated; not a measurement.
{"formula": "Ag2Au3In", "space_group": "Cmmm", "property": "electric field gradients and quadrupole couplings", "method": {"name": "r²SCAN", "program": "dft", "known_error": "These runs use's own PAW data, which differ from the ground state's."}, "notes": ["The gradients are for atoms at rest. Vzz is the tensor's principal value of largest size. A coupling is the size of eQVzz/h, for the isotope's tabulated quadrupole moment Q (Stone, IAEA, INDC(NDS)-0833, 2021). A site's number counts its element's sites in the structure's order.", "Spin–orbit coupling is left out, which can move the gradients at and beside Au and In. In our tests it moved some heavy elements' by next to nothing, and Bi's in Bi₂Se₃ by over half."], "caution": "Some of these results are doubtful; see the notes after them.", "structure": {"cell": {"a": 4.3, "b": 12.947, "c": 7.809}, "sites": [["Ag", "2a", 0, 0, 0], ["Ag", "2d", 0, 0, 0.5], ["Ag", "4i", 0, 0.3313, 0], ["Au", "4l", 0, 0.5, 0.2409], ["Au", "8n", 0, 0.1672, 0.251], ["In", "4j", 0, 0.3422, 0.5]], "relaxed_in": "r²SCAN", "starting_structure": "a calculated one from the Alexandria database"}, "values": {"sites": {"Ag1": {"Vzz_1e21_V_per_m2": 1.34, "asymmetry": 0.26}, "Ag2": {"Vzz_1e21_V_per_m2": -3.16, "asymmetry": 0.47}, "Ag3": {"Vzz_1e21_V_per_m2": -0.66, "asymmetry": 0.84}, "Au1": {"Vzz_1e21_V_per_m2": -4.01, "asymmetry": 0.74, "Vzz_axis": "along a", "isotope": "197Au", "quadrupole_coupling_size_MHz": 53.0, "highest_NQR_line_MHz": 28.8}, "Au2": {"Vzz_1e21_V_per_m2": 5.82, "asymmetry": 0.67, "Vzz_axis": "at 61° to its shortest bond (to Ag)", "isotope": "197Au", "quadrupole_coupling_size_MHz": 77.0, "highest_NQR_line_MHz": 41.2}, "In": {"Vzz_1e21_V_per_m2": 2.05, "asymmetry": 0.6, "isotope": "115In", "quadrupole_coupling_size_MHz": 38.3, "highest_NQR_line_MHz": 6.19}}}, "ground_state": {"method": "r²SCAN", "program": "dft", "energy_above_hull_meV_per_atom": 39, "magnetic_order": "none"}, "notes_on_the_results": {"notes": ["At Au1, a coarser mesh of k-points changes the gradient by 6%.", "At Au2, a coarser mesh of k-points changes the gradient by 12%.", "By Löwdin's projections in the DFT code, Au1's d orbitals hold 9.76 electrons, and dxy + dx²−y² − (dxz + dyz)/2 − dz² is −0.03, with z along the axis of Vzz; Au2's d orbitals hold 9.75 electrons, and dxy + dx²−y² − (dxz + dyz)/2 − dz² is +0.01, with z along the axis of Vzz. These counts move charge from anions to cations, so they compare only between sites with like neighbours, and to about 0.03 electron. A positive imbalance makes Vzz more positive, but uneven p orbitals, which aren't counted, often outweigh it.", "The gradient at Au1 and Au2 is less sure than the known error says. Those of linear gold(I) were 11 to 38% too small, and those of square-planar gold(III) up to 1.9 mm/s off, most of all where the measured one is near zero.", "At Ag1, Ag2, Ag3 and In, a coarser mesh of k-points may change the gradient by up to a quarter, or by 0.04 × 10²¹ V/m² where it is small.", "Where the asymmetry is near 1, Vzz's sign and axis say little.", "The remaining notes are on the crystal's structure and ground state.", "The crystal's relaxation began in space group P2/m with 12 atoms in the primitive cell, and ended within 0.03 Å of the higher symmetry of space group Cmmm."]}, "run_times": {"this_property": ["r²SCAN single point with electric field gradients (12 atoms, 832 k-points): 60 s on 16 vCPUs (Intel Xeon).", "r²SCAN single point with electric field gradients on a coarser k-mesh as a check (12 atoms, 384 k-points): 80 s on 4 vCPUs (Intel Xeon).", "r²SCAN single point (12 atoms, 420 k-points): 26 s on 16 vCPUs (AMD EPYC).", "Together these used 28 vCPU-minutes."]}}